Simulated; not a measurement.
{"series": "Guests making the same hops into vacancies of amorphous WN, in which only the guest changes", "guest": "Zr", "host": "amorphous WN", "what": "One Zr atom on a site of W, hopping into a vacancy of that site's element beside it. A real glass needn't diffuse by vacancies, which can close up, above all when it's warm.", "method": "Plane-wave PAW DFT in our DFT code, in neutral cells at the host's own lattice, with a Gaussian smearing of 0.1 eV and no vibrational terms. r²SCAN relaxed the atoms to about 0.025 eV/Å, and ran climbing-image elastic bands to 0.06, at the one k-point (¼, ¼, ¼) and without the program's default test that a top has only one unstable direction. Its energies are single points with a search for lower electronic states, on a shifted 2×2×2 mesh, with a smooth cutoff centred on 510 eV, and are extrapolated to no smearing. PBEsol and RPBE have the same structures, scaled to the host's volume in that functional, with no relaxation or search of their own, so a very low barrier can come out negative. They start from r²SCAN's state, or for a foreign guest from V to Ni afresh, with a moment on it.", "search": "The learned potential PET-MAD-S 1.6 tried 24 random vacancies, each with up to three of its nearest like atoms. 24 stayed open at both ends of a hop with a barrier, and each took its easiest such hop. r²SCAN ran 12 of them for the host's own atom, and these are among those that it confirmed. So they aren't a fair sample of all its sites, and probably favour that atom over a guest. A guest starts from that atom's band. The potential also relaxed three bowed paths for it, and r²SCAN ran the lowest that went another way, if that was about as low. Other neighbours' hops, and the vacancy's way back round the guest, weren't tried.", "definitions": "The substitution energy is that of exchanging a host atom for the guest, with both elements as reservoirs. It and the binding count from any lower state to which the host relaxed once its atom was put back (host_settled_by_eV). A vacancy's formation energy is against its own element too. The binding is positive where the guest makes the vacancy cheaper to form. The barrier is the path's top over its start. The activation over the host's own atom is the guest's barrier, less that atom's on the same hop and less the binding. An element's reference is its crystal, relaxed in each functional: hexagonal close-packed Zr; body-centred cubic W. A rate is (kT/h) exp(−barrier/kT), with that prefactor assumed, for a guest that is already at the start. It ignores the hop back, and so is no rate of diffusion. Neighbours lie within 0.45 Å of the sum of the two covalent radii. Charges and volumes are Bader's, and are null where the program warned of unstable basins at or beside the guest, and for Be, whose charges proved erratic. Moments are Hirshfeld's, and in a host that is otherwise no magnet a small one on the cell alone may be an artefact. atoms_near lists those within 3.6 Å of the guest, by their x, y and z from it in Å. band is at the one k-point, and gives each image's distance of the guest from its start in Å, and its energy in eV. Of the other bands, an unfinished one was usually stopped as too high, so its top is no saddle, and one to no well ends under 0.05 eV below its top. band's_warnings are the program's own codes. estimated_change_at_a_relaxed_volume_eV comes from the pressures and the bulk modulus, and isn't included in any value.", "lab_check": "This sort of host hasn't been checked. In metallic glasses, changes between guests in the main method's mean activation over the host's own atom missed those in measured activation energies of diffusion by 105% of their size.", "known_errors": "Sites differ, and one guest's barriers in one host scatter by a median 60% of their mean. A missed path leaves a barrier too high. Twice as many bowed paths from another seed moved 48 barriers by a mean of 0.000 eV (0.0% of their mean size). Going from the one k-point to the mesh moved 1309 barriers of voids and vacancies by a mean of 0.05 eV (5% of their mean size), and a 3×3×3 mesh then moved 16 voids' barriers by a mean of 0.02 eV (1% of their mean size). VASP's r²SCAN, on the same structures, differed from 23 barriers by a mean of 0.005 eV (0.5% of their mean size). The test of a top's order left 13 voids' barriers unchanged, 12 of them in metallic glasses. Three more, in trial cells of nitrides, gave no comparison, as the repeat found a lower start. No larger cell was tried.", "the_host": {"cells": "3 periodic cells with no surface, chosen from four or five for a low energy and no strong Bragg peak, though so small a cell can be partly ordered or demixed. Learned potentials quenched them from the melt (NEP89, under 1 GPa, at about 200 and 500 K/ps; PET-MAD-S 1.6 at about 300 K/ps), with springs to keep hot anions from pairing. The learned PET-MAD-S 1.6 annealed each briefly and kept whichever of 360 or more local disturbances, swaps of unlike atoms among them, lowered it, and r²SCAN relaxed it to about zero stress. Such a glass can still settle further, and a deposited film can be more porous, less pure or crystalline.", "atoms_in_a_cell": {"N": 56, "W": 56}, "in_r²SCAN_without_spin": {"density_g_cm3": 14.01, "one_cell's_rough_bulk_modulus_GPa": 280, "states_at_the_Fermi_level_per_eV_and_atom": 0.3, "mean_Bader_charges_e": {"N": -1.47, "W": 1.47}}}, "over_the_hops": {"on_W_sites": {"substitution_energy_eV": {"count": 4, "mean": {"r²SCAN": -2.71, "PBEsol": -2.47, "RPBE": -2.5}, "r²SCAN's_range": [-3.01, -2.06], "r²SCAN's_standard_error": 0.22, "methods'_agreement_beyond_0.05_eV": {"on_each_member's_sign": {"agree": 4, "disagree": 0}, "on_each_pair's_order": {"agree": 4, "disagree": 1, "too_close_to_tell": 1}}}, "binding_to_the_vacancy_eV": {"count": 4, "mean": {"r²SCAN": -0.14, "PBEsol": -0.15, "RPBE": -0.16}, "r²SCAN's_range": [-0.76, 0.22], "r²SCAN's_standard_error": 0.21, "methods'_agreement_beyond_0.05_eV": {"on_each_member's_sign": {"agree": 2, "disagree": 0, "too_close_to_tell": 2}, "on_each_pair's_order": {"agree": 5, "disagree": 0, "too_close_to_tell": 1}}}, "barrier_eV": {"count": 4, "mean": {"r²SCAN": 0.56, "PBEsol": 0.6, "RPBE": 0.63}, "r²SCAN's_range": [0.43, 0.69], "r²SCAN's_standard_error": 0.05, "methods'_agreement_beyond_0.05_eV": {"on_each_member's_sign": {"agree": 4, "disagree": 0}, "on_each_pair's_order": {"agree": 5, "disagree": 0, "too_close_to_tell": 1}}}, "activation_over_the_host's_own_atom_eV": {"count": 4, "mean": {"r²SCAN": -0.51, "PBEsol": -0.44, "RPBE": -0.38}, "r²SCAN's_range": [-0.75, -0.37], "r²SCAN's_standard_error": 0.08, "methods'_agreement_beyond_0.05_eV": {"on_each_member's_sign": {"agree": 4, "disagree": 0}, "on_each_pair's_order": {"agree": 3, "disagree": 3}}}}}, "hops": [{"hop": 1, "cell": 1, "between_sites_of": "W", "barrier_eV": {"r²SCAN": 0.6, "PBEsol": 0.65, "RPBE": 0.59}, "end_over_start_eV": {"r²SCAN": -1.1, "PBEsol": -1.03, "RPBE": -0.92}, "substitution_energy_eV": {"r²SCAN": -3.01, "PBEsol": -2.64, "RPBE": -2.77}, "binding_to_the_vacancy_eV": {"r²SCAN": 0.22, "PBEsol": 0.4, "RPBE": 0.16}, "activation_over_the_host's_own_atom_eV": {"r²SCAN": -0.48, "PBEsol": -0.62, "RPBE": -0.36}, "barrier_of_the_host's_own_atom_eV": {"r²SCAN": 0.86, "PBEsol": 0.86, "RPBE": 0.79}, "vacancy's_formation_energy_with_no_guest_eV": {"PBEsol": 2.28, "RPBE": 1.37}, "log10_of_the_hop's_rate_per_s": {"100 °C": {"r²SCAN": 4.8, "PBEsol": 4.2, "RPBE": 5.0, "spread": 0.8}, "400 °C": {"r²SCAN": 8.6, "PBEsol": 8.3, "RPBE": 8.7, "spread": 0.4}}, "in_r²SCAN": {"with_no_vacancy": {"distance_from_the_site_Å": 0.1, "neighbours": {"N": {"count": 6, "shortest_Å": 2.18, "mean_Å": 2.31}, "W": {"count": 11, "shortest_Å": 2.95, "mean_Å": 3.13}}, "charge_e": 1.92, "volume_Å³": 11.1, "moment_μB": 0.0}, "at_the_start": {"neighbours": {"N": {"count": 5, "shortest_Å": 2.19, "mean_Å": 2.27}, "W": {"count": 10, "shortest_Å": 2.91, "mean_Å": 3.11}}, "charge_e": 1.93, "volume_Å³": 11.7, "moment_μB": 0.0, "atoms_near": "N 0.96 -0.61 -1.87; N 0.95 1.65 1.18; N -1.61 0.60 -1.53; N -1.78 -1.41 0.36; N 0.02 -0.80 2.17; W -2.87 0.51 0.14; W 1.52 -2.02 1.47; W 2.58 -1.07 -0.92; W 2.44 1.82 -0.48; W -0.36 -0.05 -3.08; W -0.87 2.42 1.77; W -0.93 2.60 -1.49; N 1.05 2.54 -1.55; N -2.03 2.51 0.20; W -1.81 0.00 2.72; W -1.20 -2.67 1.54; W 1.35 0.48 3.01; N -1.36 -1.89 -2.53"}, "at_the_top": {"neighbours": {"N": {"count": 6, "shortest_Å": 2.0, "mean_Å": 2.38}, "W": {"count": 11, "shortest_Å": 2.91, "mean_Å": 3.3}}, "charge_e": 2.06, "volume_Å³": 11.9, "moment_μB": 0.0}, "moving_most_across_the_top": "the guest", "at_the_end": {"neighbours": {"N": {"count": 6, "shortest_Å": 2.1, "mean_Å": 2.33}, "W": {"count": 11, "shortest_Å": 2.92, "mean_Å": 3.28}}, "charge_e": 2.12, "volume_Å³": 11.2, "moment_μB": 0.0}, "jump_Å": 2.63, "neighbours_left_behind": 9, "other_atoms_that_moved_over_1_Å": [], "band": [[0.0, 0.0], [0.1, 0.15], [0.3, 0.37], [0.8, 0.55], [1.0, 0.48], [1.3, 0.48], [1.6, 0.34], [2.0, -0.05], [2.3, -0.57], [2.6, -1.06], [2.6, -1.17]], "moved_with_spin": false, "rise_in_the_cell's_pressure_from_start_to_top_GPa": -0.28, "estimated_change_at_a_relaxed_volume_eV": {"barrier": 0.0}}}, {"hop": 2, "cell": 1, "between_sites_of": "W", "barrier_eV": {"r²SCAN": 0.43, "PBEsol": 0.34, "RPBE": 0.51}, "end_over_start_eV": {"r²SCAN": 0.31, "PBEsol": 0.19, "RPBE": 0.36}, "substitution_energy_eV": {"r²SCAN": -2.91, "PBEsol": -2.79, "RPBE": -2.78}, "binding_to_the_vacancy_eV": {"r²SCAN": -0.05, "PBEsol": -0.23, "RPBE": -0.08}, "activation_over_the_host's_own_atom_eV": {"r²SCAN": -0.37, "PBEsol": -0.2, "RPBE": -0.14}, "barrier_of_the_host's_own_atom_eV": {"r²SCAN": 0.85, "PBEsol": 0.78, "RPBE": 0.73}, "vacancy's_formation_energy_with_no_guest_eV": {"r²SCAN": 1.59, "PBEsol": 1.97, "RPBE": 1.27}, "log10_of_the_hop's_rate_per_s": {"100 °C": {"r²SCAN": 7.1, "PBEsol": 8.3, "RPBE": 6.0, "spread": 2.3}, "400 °C": {"r²SCAN": 9.9, "PBEsol": 10.6, "RPBE": 9.3, "spread": 1.3}}, "in_r²SCAN": {"with_no_vacancy": {"distance_from_the_site_Å": 0.4, "neighbours": {"N": {"count": 5, "shortest_Å": 2.14, "mean_Å": 2.34}, "W": {"count": 11, "shortest_Å": 2.85, "mean_Å": 3.26}}, "charge_e": 1.93, "volume_Å³": 12.6, "moment_μB": 0.0}, "at_the_start": {"neighbours": {"N": {"count": 4, "shortest_Å": 2.05, "mean_Å": 2.18}, "W": {"count": 11, "shortest_Å": 2.89, "mean_Å": 3.4}}, "charge_e": 2.07, "volume_Å³": 13.0, "moment_μB": 0.0, "atoms_near": "N -1.22 -0.55 1.55; N -1.27 -0.78 -1.54; N 0.93 1.19 1.64; N 2.17 0.11 -0.73; W 1.92 2.16 0.02; W -1.34 -2.48 1.32; N 0.90 -2.03 -2.20; W -0.61 -2.83 -1.30; W -1.46 0.75 -2.81; W 2.59 -1.86 -1.18; W 0.12 2.97 1.78; W 3.34 -0.55 0.91; N -3.34 1.22 -0.08"}, "at_the_top": {"neighbours": {"N": {"count": 4, "shortest_Å": 1.99, "mean_Å": 2.23}, "W": {"count": 11, "shortest_Å": 2.94, "mean_Å": 3.42}}, "charge_e": 2.14, "volume_Å³": 12.8, "moment_μB": 0.0, "atoms_near": "N 0.33 -1.02 1.67; N 0.32 -1.25 -1.61; N -1.83 1.06 0.09; N -1.71 -2.15 0.00; W 0.05 0.39 -2.91; N 2.55 0.61 1.50; W 0.70 2.98 -0.97; W 0.14 -2.97 1.26; W 1.61 2.37 1.62; N -0.15 3.15 1.01; W -2.70 0.88 -1.72; W -1.35 -2.09 -2.31; W -0.65 -0.73 3.30; N -1.96 0.73 2.77"}, "moving_most_across_the_top": "the guest", "at_the_end": {"neighbours": {"N": {"count": 4, "shortest_Å": 2.02, "mean_Å": 2.09}, "W": {"count": 11, "shortest_Å": 3.0, "mean_Å": 3.35}}, "charge_e": 2.13, "volume_Å³": 12.3, "moment_μB": 0.0}, "jump_Å": 2.04, "neighbours_left_behind": 8, "other_atoms_that_moved_over_1_Å": [], "band": [[0.0, 0.0], [0.4, 0.18], [0.7, 0.33], [1.1, 0.33], [1.2, 0.43], [1.3, 0.53], [1.6], [1.8, 0.52], [2.0, 0.42]], "moved_with_spin": false, "rise_in_the_cell's_pressure_from_start_to_top_GPa": -0.41, "estimated_change_at_a_relaxed_volume_eV": {"barrier": 0.0}}}, {"hop": 3, "cell": 2, "between_sites_of": "W", "barrier_eV": {"r²SCAN": 0.54, "PBEsol": 0.6, "RPBE": 0.62}, "end_over_start_eV": {"r²SCAN": -0.82, "PBEsol": -0.69, "RPBE": -0.71}, "substitution_energy_eV": {"r²SCAN": -2.86, "PBEsol": -2.58, "RPBE": -2.48}, "binding_to_the_vacancy_eV": {"r²SCAN": -0.76, "PBEsol": -0.67, "RPBE": -0.66}, "activation_over_the_host's_own_atom_eV": {"r²SCAN": -0.45, "PBEsol": -0.5, "RPBE": -0.42}, "barrier_of_the_host's_own_atom_eV": {"r²SCAN": 1.75, "PBEsol": 1.77, "RPBE": 1.7}, "vacancy's_formation_energy_with_no_guest_eV": {"r²SCAN": 1.21, "PBEsol": 1.61, "RPBE": 0.85}, "log10_of_the_hop's_rate_per_s": {"100 °C": {"r²SCAN": 5.5, "PBEsol": 4.8, "RPBE": 4.5, "spread": 1.0}, "400 °C": {"r²SCAN": 9.1, "PBEsol": 8.7, "RPBE": 8.5, "spread": 0.6}}, "in_r²SCAN": {"with_no_vacancy": {"distance_from_the_site_Å": 0.3, "neighbours": {"N": {"count": 5, "shortest_Å": 2.11, "mean_Å": 2.2}, "W": {"count": 9, "shortest_Å": 2.95, "mean_Å": 3.18}}, "charge_e": 2.11, "volume_Å³": 11.5, "moment_μB": 0.0}, "at_the_start": {"neighbours": {"N": {"count": 5, "shortest_Å": 1.97, "mean_Å": 2.16}, "W": {"count": 7, "shortest_Å": 2.94, "mean_Å": 3.22}}, "charge_e": 2.25, "volume_Å³": 11.9, "moment_μB": 0.0, "atoms_near": "N -1.84 0.10 -0.70; N 1.84 -0.98 -0.55; N 1.08 1.59 -0.99; N -0.13 1.35 1.70; N 0.43 -1.72 1.49; W 0.63 2.82 0.55; W 2.31 -1.25 1.58; W 2.94 0.80 -0.70; W -2.90 -1.20 -0.01; N 2.50 0.70 2.01; N -2.53 -0.75 1.99; W -1.16 -2.25 2.20; W -1.24 0.47 3.19; W 1.62 -2.54 -1.76; N 0.09 -3.41 -1.12"}, "at_the_top": {"neighbours": {"N": {"count": 5, "shortest_Å": 1.97, "mean_Å": 2.28}, "W": {"count": 7, "shortest_Å": 3.09, "mean_Å": 3.34}}, "charge_e": 2.25, "volume_Å³": 12.9, "moment_μB": 0.0, "atoms_near": "N -1.92 0.36 0.23; N 1.14 1.66 -0.46; N 1.93 -0.96 0.13; N 0.35 -1.53 2.01; N -0.13 1.38 2.28; W 0.61 2.79 1.18; W 3.00 0.87 -0.06; W 1.66 -2.49 -1.12; W -2.95 -1.07 0.70; N -2.32 -2.05 -0.89; N 0.01 0.38 -3.22; W 2.26 -1.16 2.18; N 0.12 -3.32 -0.45"}, "moving_most_across_the_top": "the guest", "at_the_end": {"neighbours": {"N": {"count": 4, "shortest_Å": 2.02, "mean_Å": 2.1}, "W": {"count": 9, "shortest_Å": 3.06, "mean_Å": 3.38}}, "charge_e": 2.22, "volume_Å³": 12.3, "moment_μB": 0.0}, "jump_Å": 2.29, "neighbours_left_behind": 7, "other_atoms_that_moved_over_1_Å": [], "band": [[0.0, 0.0], [0.2, 0.14], [0.7, 0.54], [1.1, 0.17], [1.4, -0.44], [1.6], [1.6, -0.65], [1.8, -0.56], [2.1, -0.7], [2.3, -0.83]], "moved_with_spin": false, "rise_in_the_cell's_pressure_from_start_to_top_GPa": -0.71, "estimated_change_at_a_relaxed_volume_eV": {"barrier": 0.0}}}, {"hop": 4, "cell": 3, "between_sites_of": "W", "barrier_eV": {"r²SCAN": 0.69, "PBEsol": 0.83, "RPBE": 0.79}, "end_over_start_eV": {"r²SCAN": -1.95, "PBEsol": -1.99, "RPBE": -1.44}, "substitution_energy_eV": {"r²SCAN": -2.06, "PBEsol": -1.88, "RPBE": -1.99}, "binding_to_the_vacancy_eV": {"r²SCAN": 0.04, "PBEsol": -0.1, "RPBE": -0.07}, "activation_over_the_host's_own_atom_eV": {"r²SCAN": -0.75, "PBEsol": -0.45, "RPBE": -0.62}, "barrier_of_the_host's_own_atom_eV": {"r²SCAN": 1.4, "PBEsol": 1.37, "RPBE": 1.48}, "vacancy's_formation_energy_with_no_guest_eV": {"r²SCAN": 0.33, "PBEsol": 0.96, "RPBE": -0.12}, "log10_of_the_hop's_rate_per_s": {"100 °C": {"r²SCAN": 3.6, "PBEsol": 1.7, "RPBE": 2.2, "spread": 1.9}, "400 °C": {"r²SCAN": 8.0, "PBEsol": 6.9, "RPBE": 7.2, "spread": 1.1}}, "in_r²SCAN": {"with_no_vacancy": {"distance_from_the_site_Å": 0.0, "neighbours": {"N": {"count": 5, "shortest_Å": 2.12, "mean_Å": 2.21}, "W": {"count": 9, "shortest_Å": 2.7, "mean_Å": 3.18}}, "charge_e": 1.97, "volume_Å³": 11.3, "moment_μB": 0.0}, "at_the_start": {"neighbours": {"N": {"count": 5, "shortest_Å": 2.04, "mean_Å": 2.21}, "W": {"count": 9, "shortest_Å": 2.71, "mean_Å": 3.28}}, "charge_e": 2.1, "volume_Å³": 11.4, "moment_μB": 0.0, "atoms_near": "N 1.28 -1.55 -0.31; N -1.84 -0.98 0.43; N 0.53 0.38 2.04; N 0.38 1.60 -1.50; N -1.24 2.05 0.74; W 0.89 2.34 1.05; W -2.80 0.79 -0.10; W 0.49 -2.18 -2.05; W -2.13 -1.77 -1.41; W 3.06 -1.04 -0.61; W 1.41 0.61 -2.94"}, "at_the_top": {"neighbours": {"N": {"count": 4, "shortest_Å": 2.02, "mean_Å": 2.21}, "W": {"count": 9, "shortest_Å": 2.98, "mean_Å": 3.34}}, "charge_e": 2.15, "volume_Å³": 12.5, "moment_μB": 0.0, "atoms_near": "N 1.24 -1.28 -0.95; N 0.19 1.13 1.66; N -2.06 -0.26 -0.05; N 0.87 -1.28 2.27; W 0.50 2.90 0.47; N 0.02 2.30 -1.89; W 0.17 -1.50 -2.66; W 2.90 -0.39 -1.20; W 2.04 0.35 2.41; W -2.37 -1.01 -1.90; N -1.59 2.79 0.34; N -1.11 -2.74 -1.65; W -3.02 1.48 -0.53; N -1.90 -2.09 1.99; N 0.77 -3.34 0.55; W 3.06 1.77 0.02"}, "moving_most_across_the_top": "the guest", "at_the_end": {"neighbours": {"N": {"count": 7, "shortest_Å": 2.19, "mean_Å": 2.3}, "W": {"count": 9, "shortest_Å": 3.02, "mean_Å": 3.26}}, "charge_e": 2.3, "volume_Å³": 10.9, "moment_μB": 0.0}, "jump_Å": 2.0, "neighbours_left_behind": 6, "other_atoms_that_moved_over_1_Å": ["N 1.2", "W 1.1"], "band": [[0.0, 0.0], [0.3, 0.19], [0.9, 0.74], [1.5, 0.13], [1.9, -0.84], [2.0, -1.33], [2.0, -1.48], [1.9, -1.55], [2.0, -1.64], [2.0, -1.76], [2.0, -1.84]], "moved_with_spin": false, "rise_in_the_cell's_pressure_from_start_to_top_GPa": 0.27, "estimated_change_at_a_relaxed_volume_eV": {"barrier": -0.02}}}], "run_times": ["r²SCAN relaxations and elastic bands in our DFT code, for a hop into a vacancy, 4 runs (111 atoms): 33 to 55 s each on one H200.", "searches for lower electronic states, and single points in r²SCAN, PBEsol and RPBE, in our DFT code, 5 runs (111 to 112 atoms): 30 to 101 s each on one H200.", "a search for paths on the learned potential PET-MAD-S 1.6, 4 runs (111 atoms): 732 to 927 s each on 4 vCPUs (AMD EPYC).", "r²SCAN relaxations and elastic bands in our DFT code, for a hop into a vacancy, 4 runs (111 atoms): 425 to 1,568 s each on 16 vCPUs (AMD EPYC, Intel Xeon).", "searches for lower electronic states, and single points in r²SCAN, PBEsol and RPBE, in our DFT code, 8 runs (111 to 112 atoms): 595 to 4,603 s each on 16 vCPUs (AMD EPYC, AMD EPYC 9755, Intel Xeon, Intel Xeon 6975P-C).", "r²SCAN relaxations in our DFT code, of a guest on the host's site, 4 runs (112 atoms): 160 to 290 s each on 8 vCPUs (AMD EPYC).", "r²SCAN relaxation of an element's crystal in our DFT code, 2 runs (1 to 2 atoms): 9 to 12 s each on 8 vCPUs (AMD EPYC).", "PBEsol relaxation of an element's crystal in our DFT code, 2 runs (1 to 2 atoms): 7 to 8 s each on 8 vCPUs (AMD EPYC).", "RPBE relaxation of an element's crystal in our DFT code, 2 runs (1 to 2 atoms): 8 to 9 s each on 8 vCPUs (AMD EPYC).", "searches for lower electronic states, and single points in r²SCAN, PBEsol and RPBE, in our DFT code, 2 runs (112 atoms): 30 to 36 s each on one H100."]}